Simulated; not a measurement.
{"title": "Selective deposition: binding and first reactions of HfCp(NMe₂)₃ [(cyclopentadienyl)tris(dimethylamido)hafnium] on methylated amorphous SiO₂ (a model of SiOCH), with 2.8 Si–CH₃ and 1.4 OH per nm²", "notation": "A star marks what is bound to the surface. Cp is cyclopentadienyl and NMe₂ is dimethylamido.", "series": [{"series": "Selective deposition: HfCp(NMe₂)₃ [(cyclopentadienyl)tris(dimethylamido)hafnium] on each surface", "what_changes": "the surface"}, {"series": "Selective deposition: each precursor on methylated amorphous SiO₂ (a model of SiOCH), with 2.8 Si–CH₃ and 1.4 OH per nm²", "what_changes": "the precursor"}], "method": {"slab": "The slab was cut from a glass that the learned potential PET-MAD-S 1.6 quenched from the melt, and that r²SCAN+rVV10 relaxed to zero stress. Its lower part is held, and the cut bonds there are capped with H or OH. That potential chose which silanols to condense, and CH₃ then took the place of four of the six OH that were left. One OH lies in the open, and the other is sheltered, on a Si that also bears a CH₃. r²SCAN+rVV10 relaxed that, and found none of a learned potential's annealed forms lower. For this record DFT relaxed all but the 34 held atoms of the slab's 109 (Si₂₉C₄H₂₀O₅₆), in a periodic cell of 12.05 by 12.04 Å at 91° (1.45 nm²) that is 32.5 Å high.", "dft": "Plane-wave PAW DFT, with a cutoff of 540 eV (around which the plane waves fade out), the Γ point alone, Gaussian smearing of 0.01 eV and a dipole correction. Each gas is one molecule in a box, at the same cutoff. Structures were converged on r²SCAN+rVV10's own forces, to 0.03 eV/Å unless a doubt says otherwise, by our optimiser, in which a learned potential only chooses the next point. Each energy is then a single point with a search for lower electronic states, magnetic ones included. The values in HSE06-D3(BJ), optB88-vdW, rev-vdW-DF2 and ωB97M-V are such single points on r²SCAN+rVV10's structures, and not those methods' own minima or saddles.", "search_for_poses": "Poses of the whole molecule were proposed by the learned potential PET-MAD-S 1.6.0 and another learned potential, from 240 starts and by brief heating. DFT relaxed 6 of the lowest. The bound state is the lowest that stayed whole, of those and of the reactions' own starts, and a lower one may exist.", "search_for_reactions": "The sorts of reaction were chosen by rule, from the molecule's groups and the face's sites. Each was searched with the potential PET-MAD (PET-MAD-S 1.6, learned from r²SCAN without spin), with D3(BJ) added, from many docked starts at a few sites of each kind and from the lowest poses, by climbing from half-made bonds and by driving them. A second search with a learned potential proposed further paths. DFT followed the likeliest paths of the likeliest sorts, going by their tops and by how firmly their products are held. A product is its own path's, and a lower one may lie at another site. A saddle has a negative curvature in DFT, and was followed down on both sides. No barrier was searched for between the gas, the bound state and a path's own start. A lower path, or another reaction altogether, may exist.", "warnings": "The optimiser's points go through the program's interface for dynamics, which can warn of a trajectory's energy whenever the search jumps to an unrelated structure. A real change of electronic state at a given structure shows against its single point, and is then listed as a doubt.", "states": "All of these are r²SCAN+rVV10's, unless a key names another method. An atom's number is its place in the cell, and a bonded neighbour is any atom within about 1.3 times the sum of the covalent radii, which at a saddle can be a mere contact. Energies count from the surface before the step, with any arriving gas far away. An imaginary wavenumber is from DFT's curvature along a direction that the optimiser's model gave, so its size is a lower limit. A slab's gap and edges are those of the whole thin slab at its k-points, surface states and underside included, so they aren't the material's own. Where a molecule has no bound empty level, its LUMO is a state of its box. The dipole is the whole cell's, and is positive where its positive end is on top. Lists of vibrations hold the other atoms still, and so can give a smaller imaginary one. Positions are those of the molecule and the atoms that hold it, with the vacuum along +z."}, "known_errors": ["This method's transition states missed our check against measurements: r²SCAN+rVV10 put 18 of 19, mostly of small molecules on silicon and metals, lower against the gas than experiments do, and was off by 0.38 eV on average (76% of their mean size, or 3.7 decades in a rate at 250 °C), and rev-vdW-DF2 by 0.30 eV (59%). A second check judged r²SCAN+rVV10's mean errors by pass marks that we fixed beforehand. Its measurements are mostly of small molecules, and its desorptions mostly of weakly bound ones, near 200 K. The 55 free-energy barriers to desorption from metals were 22% off, mostly too high, which passes, but is no better than guessing one value for all (rev-vdW-DF2 was 30% off, mostly too low, and misses). Without Au and Ag r²SCAN+rVV10's error is 32%, which would miss. The 31 on bare oxides and graphite were 18% off, which passes (rev-vdW-DF2 was 29% off, and misses). The 20 prefactors of desorption were 1.5 decades off, mostly too high, which only just passes, but is no better than guessing one value for all. The 16 free-energy barriers to a first reaction on metals were 26% off, mostly too low, which misses (rev-vdW-DF2 was 26% off, mostly too low, and misses). The 14 free-energy barriers to a layer's decomposition on metals were 51% off, mostly too high, which misses, and is no better than guessing one value for all (rev-vdW-DF2 was 50% off, and misses). The worst was four times too high, in a perfect layer that left its fragments no free site, and 3 more layers gave no value. The 10 chances that a precursor reacts at a collision were 4.2 decades off, too high in 8, which misses, and is no better than guessing one value for all (rev-vdW-DF2 was 4.0 decades off, too high in 8, and misses). About half of those references are our estimates from the dose that saturates a face, whereas the calculation is for its best site. The 12 chances that H₂ or CH₄ reacts at a collision with a metal were 1.6 decades off, too high in 12, which passes (rev-vdW-DF2 was 1.0 decades off, too high in 10, and passes). The 43 full layers' densities were 27% off, which misses. On metals the outcome was right for 42 of 43 molecules that react on heating, and 18 of 27 that leave whole, which misses. Another 5 of its slowest cases hadn't ended. No rate was checked for a precursor of Mo, Ru or Hf, on a native oxide, or for any precursor on a layer.", "In r²SCAN+rVV10, 39 bound states moved by 0.02 eV on average (1% of the binding), and by 0.2 eV at most. The tops of 34 fastest reactions moved by 0.11 eV (11% of the barrier): four were lower by 0.1 to 0.5 eV, and three were higher, the worst by 0.8 and 1.2 eV. Once a slower reaction's top fell by 0.5 eV, which made it the fastest. Both searches share their potentials and their rules for sites, so they can miss the same path.", "Outside the rates, energies are electronic ones, extrapolated to no smearing, with no zero-point, thermal or entropy terms and no spin–orbit coupling. They hold for this slab and coverage, and the slab's size wasn't varied for this case.", "The face is one ideal slab, without steps, defects or impurities other than any that its description names, and it carries one such molecule in each cell.", "These are calculated steps on ideal slabs, and no forecast of whether or where a film grows, even where the methods agree. A rule that we built on such steps called 22 of 50 published cases of selective deposition rightly (44%), where always saying “no selectivity” gets 25.", "The SiOCH slab may not be in its lowest form. "], "doubts": ["This is one patch of 1.5 nm² of one glass, whose sites differ from each other and from other patches'. It has strained small rings, and hollows about 5 Å deep. Its methyls are all on top, where a real low-k film also has them inside, and often pores."], "binding": {"value": {"quantity": "adsorption energy, which is negative where it binds. With its sign turned it's the barrier to desorption, if none lies in the way of adsorption", "eV": {"r²SCAN+rVV10": -1.01, "HSE06-D3(BJ)": -1.09, "optB88-vdW": -1.2, "rev-vdW-DF2": -0.91, "ωB97M-V": -1.04}, "agreement": "The slab's 5 methods with dispersion agree on the sign, and span 0.29 eV, or 29% of r²SCAN+rVV10's value."}, "relaxed_poses_above_the_lowest_in_r²SCAN+rVV10_eV": "0.00, 0.00, 0.08, 0.14, 0.16, 0.21. These are the relaxations' own energies, before any search for a lower magnetic state.", "held_by": "1 hydrogen bond between its N and the face's H", "shortest_distances_Å": {"its N to the face's H": 1.6}, "its_most_stretched_bond": "Hf–N, by 3%", "states": {"the surface alone": {"bonded_neighbours_Å": {"H107": "O106 0.96"}, "bader_charges_e": {"H107": 0.61}, "gap_eV": {"r²SCAN+rVV10": 6.29, "HSE06-D3(BJ)": 7.33}, "band_edges_from_the_vacuum_eV": {"r²SCAN+rVV10": {"highest_filled": -7.73, "lowest_empty": -1.43}, "HSE06-D3(BJ)": {"highest_filled": -8.57, "lowest_empty": -1.24}}, "dipole_e_Å": -0.13}, "the free molecule": {"bonded_neighbours_Å": {"Hf110": "N140 2.04, N122 2.04, N131 2.05, C114 2.51, C113 2.53, C115 2.54, C111 2.55, C112 2.56", "N131": "C130 1.44, C132 1.45, Hf110 2.05"}, "bader_charges_e": {"Hf110": 2.35, "N131": -1.26}, "homo_lumo_gap_eV": {"r²SCAN+rVV10": 3.76, "HSE06-D3(BJ)": 4.56}}, "the bound molecule": {"bonded_neighbours_Å": {"H107": "O106 1.03", "Hf110": "N122 2.02, N140 2.03, N131 2.11, C114 2.49, C113 2.51, C115 2.52, C111 2.53, C112 2.55", "N131": "C130 1.46, C132 1.46, Hf110 2.11"}, "bader_charges_e": {"H107": 0.62, "Hf110": 2.36, "N131": -1.27, "sum over the atoms from the gas": 0.1}, "gap_eV": {"r²SCAN+rVV10": 4.0, "HSE06-D3(BJ)": 4.68}, "dipole_e_Å": 0.33}}, "vibrations": {"method": "r²SCAN+rVV10, harmonic, with imaginary wavenumbers written as negative", "moving_atoms": "C11H24HfN3", "zero_point_energy_less_the_reactants_eV": 0.04, "wavenumbers_per_cm": [3241, 3228, 3226, 3214, 3204, 3113, 3091, 3087, 3082, 3044, 3037, 2996, 2984, 2971, 2970, 2969, 2960, 2952, 2941, 2935, 2932, 2931, 2922, 2423, 1512, 1509, 1506, 1493, 1491, 1490, 1482, 1480, 1477, 1469, 1465, 1461, 1459, 1458, 1457, 1455, 1450, 1431, 1429, 1427, 1390, 1385, 1280, 1279, 1277, 1261, 1200, 1172, 1169, 1159, 1153, 1151, 1147, 1142, 1113, 1099, 1098, 1082, 1080, 1078, 1076, 1070, 1036, 1029, 1022, 973, 958, 946, 917, 901, 862, 860, 826, 805, 798, 631, 629, 531, 530, 501, 354, 330, 325, 315, 296, 288, 279, 264, 261, 255, 250, 225, 218, 210, 204, 196, 180, 159, 130, 124, 112, 108, 100, 96, 89, 68, 62, 58, 41, 35, 25, 19, 9]}, "positions_Å": "O106 11.27 1.02 15.78; H107 11.41 0.43 16.61; Hf110 13.20 0.56 18.84; C111 15.62 1.19 18.43; C112 15.35 0.13 17.54; C113 14.38 0.58 16.62; C114 14.05 1.92 16.93; C115 14.83 2.30 18.05; H116 16.31 1.17 19.26; H117 15.80 -0.85 17.55; H118 13.94 0.00 15.81; H119 13.32 2.52 16.41; H120 14.80 3.27 18.54; C121 12.76 -1.28 21.00; N122 13.88 -0.73 20.24; C123 15.12 -1.35 20.64; H124 12.65 -2.36 20.83; H125 12.90 -1.13 22.08; H126 11.82 -0.80 20.72; H127 15.95 -0.96 20.06; H128 15.33 -1.17 21.70; H129 15.09 -2.44 20.50; C130 10.22 -0.40 18.40; N131 11.59 -0.47 17.92; C132 11.84 -1.77 17.29; H133 10.02 0.56 18.87; H134 9.51 -0.53 17.57; H135 10.00 -1.19 19.13; H136 11.19 -1.93 16.42; H137 12.87 -1.85 16.95; H138 11.66 -2.60 17.99; C139 11.51 2.99 19.16; N140 12.19 1.95 19.91; C141 12.16 2.21 21.33; H142 11.99 3.97 19.30; H143 11.51 2.77 18.09; H144 10.46 3.09 19.47; H145 12.69 1.43 21.88; H146 11.13 2.25 21.71; H147 12.63 3.17 21.58"}, "reactions": [{"sort": "exchange of its NMe₂ with the face's O–H", "equation": "O–H* + HfCp(NMe₂)₃ → O–Hf(C₅H₅)(NMe₂)₂* + HNMe₂", "reacting_bonds": {"where_the_path's_search_began": "at an OH bonded to one Si, with that group's own hydrogen", "bonds_to_form": ["H107–N140", "Hf110–O106"], "bonds_to_break": ["O106–H107"], "bonds_free_to_break_or_stay": ["Hf110–N140"]}, "outcome": "One saddle was found on the path.", "values": [{"quantity": "barrier, from the bound molecule to the highest saddle", "eV": {"r²SCAN+rVV10": 0.13, "HSE06-D3(BJ)": 0.17, "optB88-vdW": 0.12, "rev-vdW-DF2": 0.12, "ωB97M-V": 0.19}, "agreement": "The slab's 5 methods with dispersion span 0.07 eV, or 54% of r²SCAN+rVV10's value."}, {"quantity": "energy of the highest saddle, from the reactants apart", "eV": {"r²SCAN+rVV10": -0.88, "HSE06-D3(BJ)": -0.92, "optB88-vdW": -1.08, "rev-vdW-DF2": -0.8, "ωB97M-V": -0.85}, "agreement": "The slab's 5 methods with dispersion agree on the sign, and span 0.28 eV, or 32% of r²SCAN+rVV10's value."}, {"quantity": "reaction energy with all the products on the surface, from the reactants apart", "eV": {"r²SCAN+rVV10": -2.14, "HSE06-D3(BJ)": -2.17, "optB88-vdW": -2.27, "rev-vdW-DF2": -1.89, "ωB97M-V": -2.3}, "agreement": "The slab's 5 methods with dispersion agree on the sign, and span 0.41 eV, or 19% of r²SCAN+rVV10's value."}, {"quantity": "reaction energy with the by-product in the gas, from the reactants apart", "eV": {"r²SCAN+rVV10": -1.51, "HSE06-D3(BJ)": -1.67, "optB88-vdW": -1.66, "rev-vdW-DF2": -1.42, "ωB97M-V": -1.61}, "agreement": "The slab's 5 methods with dispersion agree on the sign, and span 0.25 eV, or 17% of r²SCAN+rVV10's value."}, {"quantity": "desorption energy of the by-product, which includes the surface's relaxation afterwards, with no barrier searched for", "eV": {"r²SCAN+rVV10": 0.63, "HSE06-D3(BJ)": 0.5, "optB88-vdW": 0.61, "rev-vdW-DF2": 0.47, "ωB97M-V": 0.7}, "agreement": "The slab's 5 methods with dispersion agree on the sign, and span 0.23 eV, or 37% of r²SCAN+rVV10's value."}], "notes": ["Where two minima follow each other on the path, the saddle between them wasn't located. They can differ in conformation or in bonding."], "states": [{"state": "the path's start", "is": "a minimum", "energy_eV": -0.91, "lengths_Å": {"H107–N140": 1.54, "Hf110–O106": 3.58, "O106–H107": 1.04, "Hf110–N140": 2.12}, "bonded_neighbours_Å": {"O106": "H107 1.04, Si71 1.58", "H107": "O106 1.04", "Hf110": "N122 2.02, N131 2.03, N140 2.12, C114 2.49, C113 2.49, C112 2.52, C115 2.53, C111 2.55, C121 2.87", "N140": "C139 1.45, C141 1.46, Hf110 2.12"}, "bader_charges_e": {"O106": -1.54, "H107": 0.63, "Hf110": 2.35, "N140": -1.26, "sum over the atoms from the gas": 0.11}, "gap_eV": {"r²SCAN+rVV10": 3.72, "HSE06-D3(BJ)": 4.4}, "dipole_e_Å": 0.31}, {"state": "the saddle", "is": "a saddle", "energy_eV": -0.88, "lengths_Å": {"H107–N140": 1.31, "Hf110–O106": 3.5, "O106–H107": 1.16, "Hf110–N140": 2.16}, "angles_deg": {"O106–H107–N140": 177, "Hf110–N140–H107": 99, "H107–O106–Hf110": 39, "N140–Hf110–O106": 45}, "imaginary_wavenumber_per_cm": 359, "bonded_neighbours_Å": {"O106": "H107 1.16, Si71 1.57", "H107": "O106 1.16, N140 1.31", "Hf110": "N122 2.01, N131 2.02, N140 2.16, C113 2.47, C114 2.49, C112 2.50, C115 2.55, C111 2.57, C121 2.83", "N140": "H107 1.31, C139 1.46, C141 1.46, Hf110 2.16"}, "bader_charges_e": {"O106": -1.55, "H107": 0.6, "Hf110": 2.35, "N140": -1.25}, "gap_eV": {"r²SCAN+rVV10": 3.8, "HSE06-D3(BJ)": 4.54}, "dipole_e_Å": 0.51}, {"state": "intermediate 1", "is": "a minimum", "energy_eV": -0.9, "lengths_Å": {"H107–N140": 1.12, "Hf110–O106": 3.46, "O106–H107": 1.4, "Hf110–N140": 2.22}}, {"state": "the path's end", "is": "a minimum", "energy_eV": -2.14, "lengths_Å": {"H107–N140": 1.02, "Hf110–O106": 2.04, "O106–H107": 2.9, "Hf110–N140": 2.54}, "bonded_neighbours_Å": {"O106": "Si71 1.58, Hf110 2.04", "H107": "N140 1.02", "Hf110": "O106 2.04, N122 2.05, N131 2.08, N140 2.54, C114 2.47, C113 2.48, C115 2.53, C112 2.53, C111 2.56", "N140": "H107 1.02, C141 1.47, C139 1.47, Hf110 2.54"}, "bader_charges_e": {"O106": -1.56, "H107": 0.36, "Hf110": 2.45, "N140": -1.08}, "gap_eV": {"r²SCAN+rVV10": 3.12, "HSE06-D3(BJ)": 3.89}, "dipole_e_Å": 0.0}, {"state": "the surface after the step", "is": "a minimum", "lengths_Å": {"Hf110–O106": 1.99}, "bonded_neighbours_Å": {"O106": "Si71 1.59, Hf110 1.99", "Hf110": "O106 1.99, N122 2.02, N131 2.03, C114 2.47, C113 2.48, C112 2.53, C115 2.53, C111 2.56, C121 2.86"}, "bader_charges_e": {"O106": -1.54, "Hf110": 2.42}, "gap_eV": {"r²SCAN+rVV10": 3.63, "HSE06-D3(BJ)": 4.41}, "band_edges_from_the_vacuum_eV": {"r²SCAN+rVV10": {"highest_filled": -4.73, "lowest_empty": -1.09}, "HSE06-D3(BJ)": {"highest_filled": -5.31, "lowest_empty": -0.9}}, "dipole_e_Å": 0.14}, {"state": "the leaving gas", "is": "a molecule of C₂H₇N", "lengths_Å": {"H107–N140": 1.01}, "bonded_neighbours_Å": {"H107": "N140 1.01", "N140": "H107 1.01, C141 1.45, C139 1.45"}, "bader_charges_e": {"H107": 0.34, "N140": -1.03}, "homo_lumo_gap_eV": {"r²SCAN+rVV10": 5.15, "HSE06-D3(BJ)": 5.6}}], "vibrations_at_its_top": {"method": "r²SCAN+rVV10, harmonic, with imaginary wavenumbers written as negative", "moving_atoms": "C11H24HfN3", "zero_point_energy_less_the_reactants_eV": -0.03, "wavenumbers_per_cm": [3235, 3226, 3219, 3207, 3202, 3112, 3105, 3097, 3084, 3050, 3036, 3020, 3013, 2998, 2993, 2982, 2981, 2980, 2967, 2946, 2941, 2937, 2933, 1522, 1505, 1501, 1497, 1493, 1487, 1484, 1482, 1480, 1479, 1468, 1467, 1466, 1462, 1460, 1459, 1447, 1444, 1434, 1429, 1419, 1390, 1386, 1361, 1284, 1281, 1277, 1254, 1170, 1163, 1150, 1148, 1146, 1145, 1132, 1099, 1094, 1093, 1084, 1082, 1079, 1075, 1062, 1037, 1029, 977, 945, 939, 908, 900, 862, 861, 818, 802, 798, 680, 632, 630, 545, 537, 479, 353, 339, 324, 314, 298, 297, 285, 262, 254, 253, 247, 234, 228, 207, 195, 181, 162, 150, 142, 125, 114, 109, 92, 86, 78, 74, 63, 50, 39, 28, 14, 10, -268]}, "positions_Å": {"the saddle": "Si71 10.35 0.74 14.57; O106 11.10 0.99 15.92; H107 12.07 0.98 16.56; Hf110 12.22 0.15 19.13; C111 13.90 0.41 21.05; C112 12.94 -0.57 21.42; C113 13.09 -1.68 20.55; C114 14.13 -1.38 19.64; C115 14.63 -0.09 19.95; H116 14.03 1.38 21.50; H117 12.22 -0.48 22.22; H118 12.50 -2.58 20.57; H119 14.48 -2.02 18.84; H120 15.42 0.43 19.42; C121 10.41 2.32 18.92; N122 11.25 1.70 19.95; C123 11.14 2.41 21.20; H124 9.35 2.31 19.21; H125 10.71 3.36 18.74; H126 10.49 1.79 17.96; H127 11.75 1.93 21.97; H128 11.48 3.45 21.10; H129 10.10 2.44 21.56; C130 11.17 -2.17 17.51; N131 10.79 -1.05 18.35; C132 9.36 -0.83 18.31; H133 12.25 -2.36 17.55; H134 10.67 -3.10 17.81; H135 10.92 -1.99 16.46; H136 8.82 -1.76 18.56; H137 9.07 -0.07 19.03; H138 9.04 -0.51 17.31; C139 14.05 0.13 16.58; N140 13.13 0.97 17.34; C141 13.64 2.34 17.41; H142 15.05 0.08 17.03; H143 13.66 -0.89 16.50; H144 14.17 0.52 15.56; H145 12.94 2.99 17.92; H146 13.79 2.73 16.39; H147 14.61 2.38 17.93", "the surface after the step": "Si71 10.33 0.77 14.54; O106 11.25 0.96 15.82; Hf110 12.15 1.01 17.59; C111 14.26 2.46 17.59; C112 14.33 1.60 18.72; C113 14.43 0.27 18.25; C114 14.39 0.31 16.83; C115 14.30 1.66 16.43; H116 14.16 3.53 17.62; H117 14.32 1.90 19.75; H118 14.49 -0.62 18.85; H119 14.42 -0.55 16.19; H120 14.24 2.02 15.41; C121 9.87 2.45 18.53; N122 11.31 2.46 18.72; C123 11.70 3.54 19.60; H124 9.33 2.30 19.48; H125 9.52 3.39 18.09; H126 9.56 1.64 17.85; H127 12.78 3.60 19.69; H128 11.32 4.51 19.24; H129 11.28 3.39 20.61; C130 11.56 -1.88 17.67; N131 11.37 -0.66 18.43; C132 10.81 -0.91 19.74; H133 11.99 -1.67 16.69; H134 12.24 -2.59 18.18; H135 10.61 -2.41 17.49; H136 11.46 -1.56 20.35; H137 10.67 0.03 20.28; H138 9.83 -1.42 19.67"}}, {"sort": "exchange of its C₅H₅ with the face's O–H", "equation": "O–H* + HfCp(NMe₂)₃ → O–Hf(NMe₂)₃* + CpH", "reacting_bonds": {"where_the_path's_search_began": "at an OH bonded to one Si, with that group's own hydrogen", "bonds_to_form": ["H107–C114", "Hf110–O106"], "bonds_to_break": ["O106–H107"], "bonds_free_to_break_or_stay": ["Hf110–C111", "Hf110–C112", "Hf110–C113", "Hf110–C114", "Hf110–C115"]}, "outcome": "Two saddles were found on the path.", "values": [{"quantity": "barrier, from the bound molecule to the highest saddle", "eV": {"r²SCAN+rVV10": 1.13, "HSE06-D3(BJ)": 1.19, "optB88-vdW": 1.03, "rev-vdW-DF2": 1.11, "ωB97M-V": 1.28}, "agreement": "The slab's 5 methods with dispersion span 0.25 eV, or 22% of r²SCAN+rVV10's value."}, {"quantity": "energy of the highest saddle, from the reactants apart", "eV": {"r²SCAN+rVV10": 0.12, "HSE06-D3(BJ)": 0.11, "optB88-vdW": -0.16, "rev-vdW-DF2": 0.19, "ωB97M-V": 0.24}, "agreement": "The slab's 5 methods with dispersion disagree on the sign, and span 0.40 eV, or 333% of r²SCAN+rVV10's value."}, {"quantity": "energy of the path's last minimum, from the reactants apart. It lies near or above the products apart, and no barrier between the two is known", "eV": {"r²SCAN+rVV10": -0.49, "HSE06-D3(BJ)": -0.56, "optB88-vdW": -0.85, "rev-vdW-DF2": -0.41, "ωB97M-V": -0.56}, "agreement": "The slab's 5 methods with dispersion agree on the sign, and span 0.44 eV, or 90% of r²SCAN+rVV10's value."}, {"quantity": "reaction energy with the by-product in the gas, from the reactants apart", "eV": {"r²SCAN+rVV10": -0.69, "HSE06-D3(BJ)": -0.91, "optB88-vdW": -1.06, "rev-vdW-DF2": -0.76, "ωB97M-V": -0.74}, "agreement": "The slab's 5 methods with dispersion agree on the sign, and span 0.37 eV, or 54% of r²SCAN+rVV10's value."}], "states": [{"state": "saddle 2", "is": "a saddle", "energy_eV": 0.12, "lengths_Å": {"H107–C114": 1.37, "Hf110–O106": 2.24, "O106–H107": 1.28, "Hf110–C111": 2.66, "Hf110–C112": 2.64, "Hf110–C113": 3.29, "Hf110–C114": 3.59, "Hf110–C115": 3.3}, "angles_deg": {"O106–H107–C114": 165, "Hf110–C114–H107": 46, "H107–O106–Hf110": 103, "C111–Hf110–O106": 84, "C112–Hf110–O106": 83, "C113–Hf110–O106": 60, "C114–Hf110–O106": 47, "C115–Hf110–O106": 62}, "imaginary_wavenumber_per_cm": 985, "bonded_neighbours_Å": {"O106": "Si71 1.62, Hf110 2.24", "H107": "C114 1.37", "Hf110": "N131 2.02, N140 2.03, N122 2.07, O106 2.24, C112 2.64, C111 2.66", "C111": "H116 1.08, C115 1.38, C112 1.45, Hf110 2.66", "C112": "H117 1.08, C113 1.38, C111 1.45, Hf110 2.64", "C113": "H118 1.08, C112 1.38, C114 1.44", "C114": "H119 1.08, H107 1.37, C113 1.44, C115 1.44", "C115": "H120 1.08, C111 1.38, C114 1.44"}, "bader_charges_e": {"O106": -1.51, "H107": 0.44, "Hf110": 2.43, "C111": -0.18, "C112": -0.19, "C113": -0.06, "C114": -0.2, "C115": -0.06}, "gap_eV": {"r²SCAN+rVV10": 3.31, "HSE06-D3(BJ)": 4.1}, "dipole_e_Å": -0.11}, {"state": "the path's end", "is": "a minimum", "energy_eV": -0.49, "lengths_Å": {"H107–C114": 1.09, "Hf110–O106": 2.07, "O106–H107": 2.41, "Hf110–C111": 3.06, "Hf110–C112": 2.8, "Hf110–C113": 3.17, "Hf110–C114": 3.71, "Hf110–C115": 3.57}, "bonded_neighbours_Å": {"O106": "Si71 1.59, Hf110 2.07", "H107": "C114 1.09", "Hf110": "N131 2.01, N140 2.02, N122 2.11, O106 2.07, C112 2.80", "C111": "H116 1.08, C115 1.35, C112 1.47", "C112": "H117 1.08, C113 1.36, C111 1.47, Hf110 2.80", "C113": "H118 1.08, C112 1.36, C114 1.49", "C114": "H107 1.09, H119 1.10, C115 1.49, C113 1.49", "C115": "H120 1.08, C111 1.35, C114 1.49"}, "bader_charges_e": {"O106": -1.57, "H107": 0.07, "Hf110": 2.46, "C111": -0.09, "C112": -0.14, "C113": -0.07, "C114": 0.01, "C115": -0.04}, "gap_eV": {"r²SCAN+rVV10": 2.64, "HSE06-D3(BJ)": 3.56}, "dipole_e_Å": 0.02}, {"state": "the surface after the step", "is": "a minimum", "lengths_Å": {"Hf110–O106": 1.98}, "bonded_neighbours_Å": {"O106": "Si71 1.59, Hf110 1.98", "Hf110": "O106 1.98, N131 2.01, N122 2.02, N140 2.02"}, "bader_charges_e": {"O106": -1.55, "Hf110": 2.46}, "gap_eV": {"r²SCAN+rVV10": 3.63, "HSE06-D3(BJ)": 4.45}, "band_edges_from_the_vacuum_eV": {"r²SCAN+rVV10": {"highest_filled": -4.82, "lowest_empty": -1.19}, "HSE06-D3(BJ)": {"highest_filled": -5.44, "lowest_empty": -0.99}}, "dipole_e_Å": 0.07}]}], "rates": {"about": "Rates are by transition-state theory, from each named method's energies on r²SCAN+rVV10's structures, with a value for each temperature. The spread is the range of the methods' logarithms. rev-vdW-DF2 and optB88-vdW are close kin, so their agreement shows little. Gases are ideal, with their translation, rigid rotation, symmetry number and spin. Calculated vibrations are r²SCAN+rVV10's harmonic ones, of the whole molecule and of the surface's light atoms that it engages. A small imaginary one counts as real, and any under 50 cm⁻¹ is raised to that. Estimated vibrations come from a rule of ours, which turns a gas's rigid motions into soft vibrations and is fitted to calculated ones, so their prefactors are only typical ones. On 919 calculated states, most of them outside that fit, it misses the free energy's thermal part by 12% on average (about 13-fold in a rate at 280 °C), and by far more with bulky ligands, so it's shifted to match a like calculated state where there is one. Every site is taken to cover 0.2 nm², to match the calculated one, to ignore its neighbours and to trap each molecule that strikes it while it's empty. Desorption follows from that by detailed balance. “At once” marks a constant over kT/h, about 10¹³ s⁻¹, where this theory fails and no spread is given. A reaction's rate is how fast an unreacted site is converted for good, if that were its only reaction. A product can fall back until its by-product leaves, or until a further step uses it up, which is assumed to take a second. Only the time that a site spends unreacted is counted, so a rate can exceed that step's. The rate includes the wait for a molecule, so it can't exceed the collisions, and methods that all reach that limit may still differ on the barrier. Tunnelling, other conformers and a weakly bound molecule's free gliding are left out, so the spread isn't the whole error. These are single steps on an ideal face, and not rates of growth.", "celsius": [150, 250, 350, 450], "gas_pressure_Pa": 10, "log10_collisions_with_a_site_per_second": [4.1, 4.1, 4.0, 4.0], "the_whole_molecule": {"vibrations": "calculated", "entropy_of_adsorption_J_per_mol_K_at_250_C_and_1_bar": -225, "desorption": {"log10_prefactor_per_second_at_250_C": 19.6, "arrhenius_activation_energy_eV_at_250_C": {"r²SCAN+rVV10": 0.92, "rev-vdW-DF2": 0.83, "optB88-vdW": 1.11, "HSE06-D3(BJ)": 1.0, "ωB97M-V": 0.95}, "log10_rate_constant_per_second": {"r²SCAN+rVV10": [8.6, 10.7, 12.1, 13.2], "rev-vdW-DF2": [9.8, 11.7, 12.9, "at once"], "optB88-vdW": [6.4, 8.9, 10.6, 11.9], "HSE06-D3(BJ)": [7.7, 10.0, 11.5, 12.6], "ωB97M-V": [8.3, 10.5, 11.9, 13.0], "spread": [3.4, 2.8, 2.3, null]}}, "log10_share_of_sites_taken_if_it_did_not_react": {"r²SCAN+rVV10": [-4.5, -6.7, -8.1, -9.1], "rev-vdW-DF2": [-5.6, -7.6, -8.9, -9.8], "optB88-vdW": [-2.3, -4.9, -6.6, -7.8], "HSE06-D3(BJ)": [-3.6, -5.9, -7.5, -8.6], "ωB97M-V": [-4.2, -6.4, -7.9, -9.0], "spread": [3.3, 2.7, 2.3, 2.0]}}, "reactions": [{"equation": "O–H* + HfCp(NMe₂)₃ → O–Hf(C₅H₅)(NMe₂)₂* + HNMe₂", "vibrations": "calculated", "over_its_transition_state_from_the_bound_molecule": {"log10_prefactor_per_second_at_250_C": 12.5, "arrhenius_activation_energy_eV_at_250_C": {"r²SCAN+rVV10": 0.08, "rev-vdW-DF2": 0.07, "optB88-vdW": 0.07, "HSE06-D3(BJ)": 0.11, "ωB97M-V": 0.14}, "log10_rate_constant_per_second": {"r²SCAN+rVV10": [11.6, 11.8, 11.9, 12.0], "rev-vdW-DF2": [11.7, 11.9, 12.0, 12.1], "optB88-vdW": [11.7, 11.8, 12.0, 12.0], "HSE06-D3(BJ)": [11.2, 11.4, 11.6, 11.7], "ωB97M-V": [10.9, 11.2, 11.4, 11.5], "spread": [0.8, 0.7, 0.6, 0.6]}}, "log10_reverse_rate_constant_per_second": {"r²SCAN+rVV10": [0.6, 3.1, 4.9, 6.1], "rev-vdW-DF2": [2.5, 4.7, 6.2, 7.2], "optB88-vdW": [1.3, 3.7, 5.3, 6.5], "HSE06-D3(BJ)": [0.7, 3.2, 4.9, 6.2], "ωB97M-V": [-1.8, 1.2, 3.2, 4.7], "spread": [4.3, 3.5, 3.0, 2.5]}, "desorption_of_its_by_product": {"log10_rate_constant_per_second": {"r²SCAN+rVV10": [12.8, "at once", "at once", "at once"], "rev-vdW-DF2": ["at once", "at once", "at once", "at once"], "optB88-vdW": ["at once", "at once", "at once", "at once"], "HSE06-D3(BJ)": ["at once", "at once", "at once", "at once"], "ωB97M-V": [12.0, "at once", "at once", "at once"]}}, "log10_chance_that_a_colliding_molecule_reacts_before_it_leaves": {"r²SCAN+rVV10": [0.0, 0.0, -0.4, -1.2], "rev-vdW-DF2": [0.0, -0.2, -1.0, -1.8], "optB88-vdW": [0.0, 0.0, 0.0, -0.2], "HSE06-D3(BJ)": [0.0, 0.0, -0.3, -1.0], "ωB97M-V": [0.0, -0.1, -0.7, -1.4], "spread": [0.0, 0.2, 1.0, 1.6]}, "log10_rate_per_site_per_second_if_it_were_the_only_reaction": {"r²SCAN+rVV10": [4.1, 4.0, 3.6, 2.8], "rev-vdW-DF2": [4.1, 3.9, 3.0, 2.2], "optB88-vdW": [4.1, 4.1, 4.0, 3.8], "HSE06-D3(BJ)": [4.1, 4.1, 3.8, 3.1], "ωB97M-V": [4.1, 4.0, 3.4, 2.6], "spread": [0.0, 0.2, 1.0, 1.6]}}, {"equation": "O–H* + HfCp(NMe₂)₃ → O–Hf(NMe₂)₃* + CpH", "vibrations": "calculated and estimated", "over_its_transition_state_from_the_bound_molecule": {"log10_prefactor_per_second_at_250_C": 12.5, "log10_rate_constant_per_second": {"r²SCAN+rVV10": [-0.3, 2.2, 3.8, 5.0], "rev-vdW-DF2": [-0.1, 2.3, 4.0, 5.2], "optB88-vdW": [0.8, 3.1, 4.6, 5.7], "HSE06-D3(BJ)": [-1.1, 1.5, 3.3, 4.6], "ωB97M-V": [-2.1, 0.7, 2.6, 4.0], "spread": [2.9, 2.4, 2.0, 1.7]}}, "log10_rate_per_site_per_second_if_it_were_the_only_reaction": {"r²SCAN+rVV10": [-4.8, -4.5, -4.3, -4.1], "rev-vdW-DF2": [-5.7, -5.3, -4.9, -4.7], "optB88-vdW": [-1.4, -1.8, -2.0, -2.2], "HSE06-D3(BJ)": [-4.7, -4.4, -4.2, -4.0], "ωB97M-V": [-6.2, -5.7, -5.3, -5.0], "spread": [4.8, 3.9, 3.3, 2.8]}}]}, "run_times": ["placing of the adsorbate's starts, by geometry alone: 8 s on 4 vCPUs (Intel Xeon).", "relaxations with a learned potential, and not DFT, 2 runs (147 atoms): 2 to 58 s each on one shared H100.", "anneals by molecular dynamics, and relaxations with a learned potential, and not DFT, 3 runs (136 to 147 atoms): 39 to 56 s each on one shared H100.", "search for poses with the learned potential PET-MAD-S 1.6.0 and D3 (147 atoms): 1,772 s on 16 vCPUs (AMD EPYC).", "r²SCAN+rVV10 relaxation, with the learned potential PET-MAD choosing the steps, 14 runs (109 to 147 atoms): 42 to 305 s each on 16 vCPUs (AMD EPYC).", "r²SCAN+rVV10 single point, with a search for lower electronic states, 18 runs (109 to 147 atoms): 46 to 187 s each on 16 vCPUs (AMD EPYC, Intel Xeon).", "r²SCAN+rVV10 relaxation of a molecule in the DFT code, with the learned potential PET-MAD choosing the steps (38 atoms): 79 s on 16 vCPUs (AMD EPYC).", "r²SCAN+rVV10 single point of a molecule in the DFT code, with a search for lower electronic states (38 atoms): 49 s on 16 vCPUs (AMD EPYC).", "search for the step's paths with the learned potential PET-MAD and D3(BJ), 2 runs (147 atoms): 3,599 to 5,883 s each on 16 vCPUs (AMD EPYC).", "first guesses at the step's saddles with the learned potential PET-MAD and D3(BJ), 2 runs (147 atoms): 615 to 644 s each on 16 vCPUs (AMD EPYC).", "searches for saddles and their ends with a learned potential, and not DFT, 6 runs (147 atoms): 24 to 288 s each on one shared H100.", "turning groups about their bonds, with no energies, 2 runs: 2 to 3 s each on 4 vCPUs (AMD EPYC).", "checks of the proposed structures with the learned potential PET-MAD and D3(BJ), 2 runs (147 atoms): 314 to 504 s each on 8 vCPUs (AMD EPYC).", "r²SCAN+rVV10 search for saddles and their ends in the DFT code, with the learned potential PET-MAD choosing the steps, 2 runs (147 atoms): 1,413 to 2,371 s each on 16 vCPUs (AMD EPYC).", "r²SCAN+rVV10 relaxation of a molecule in the DFT code, with the learned potential PET-MAD choosing the steps, 2 runs (10 to 11 atoms): 17 to 21 s each on 8 vCPUs (AMD EPYC).", "r²SCAN+rVV10 single point of a molecule in the DFT code, with a search for lower electronic states, 2 runs (10 to 11 atoms): 15 to 28 s each on 8 vCPUs (AMD EPYC).", "rev-vdW-DF2 single point of a molecule in the DFT code, with a search for lower electronic states (38 atoms): 27 s on 16 vCPUs (AMD EPYC).", "optB88-vdW single point of a molecule in the DFT code, with a search for lower electronic states (38 atoms): 33 s on 16 vCPUs (AMD EPYC).", "HSE06-D3(BJ) single point of a molecule in the DFT code, with a search for lower electronic states (38 atoms): 15 s on one H200.", "ωB97M-V single point of a molecule in the DFT code, with a search for lower electronic states (38 atoms): 43 s on one H200.", "rev-vdW-DF2 single point of a molecule in the DFT code, with a search for lower electronic states, 2 runs (10 to 11 atoms): 12 to 21 s each on 8 vCPUs (AMD EPYC).", "optB88-vdW single point of a molecule in the DFT code, with a search for lower electronic states, 2 runs (10 to 11 atoms): 14 to 18 s each on 8 vCPUs (AMD EPYC).", "HSE06-D3(BJ) single point of a molecule in the DFT code, with a search for lower electronic states, 2 runs (10 to 11 atoms): 25 to 33 s each on 8 vCPUs (AMD EPYC).", "ωB97M-V single point of a molecule in the DFT code, with a search for lower electronic states, 2 runs (10 to 11 atoms): 45 to 55 s each on 8 vCPUs (AMD EPYC).", "rev-vdW-DF2 single point, with a search for lower electronic states, 2 runs (109 to 147 atoms): 34 to 53 s each on 16 vCPUs (AMD EPYC).", "optB88-vdW single point, with a search for lower electronic states, 2 runs (109 to 147 atoms): 43 to 53 s each on 16 vCPUs (AMD EPYC).", "HSE06-D3(BJ) single point, with a search for lower electronic states, 2 runs (109 to 147 atoms): 16 to 18 s each on one H200.", "ωB97M-V single point, with a search for lower electronic states, 2 runs (109 to 147 atoms): 28 to 32 s each on one H200.", "rev-vdW-DF2 single points on 4 structures in the DFT code, with a search for lower electronic states (147 atoms): 194 s on 16 vCPUs (AMD EPYC).", "optB88-vdW single points on 4 structures in the DFT code, with a search for lower electronic states (147 atoms): 196 s on 16 vCPUs (AMD EPYC).", "HSE06-D3(BJ) single points on 4 structures in the DFT code, with a search for lower electronic states (147 atoms): 70 s on one H200.", "ωB97M-V single points on 4 structures in the DFT code, with a search for lower electronic states (147 atoms): 120 s on one H200.", "r²SCAN+rVV10 search for saddles and their ends in the DFT code, with the learned potential PET-MAD choosing the steps, 2 runs (147 atoms): 396 to 603 s each on one H200.", "rev-vdW-DF2 single points on 5 structures in the DFT code, with a search for lower electronic states (147 atoms): 401 s on 16 vCPUs (AMD EPYC).", "optB88-vdW single points on 5 structures in the DFT code, with a search for lower electronic states (147 atoms): 346 s on 16 vCPUs (AMD EPYC).", "HSE06-D3(BJ) single points on 5 structures in the DFT code, with a search for lower electronic states (147 atoms): 67 s on one H100.", "ωB97M-V single points on 5 structures in the DFT code, with a search for lower electronic states (147 atoms): 162 s on one H200.", "r²SCAN+rVV10 force constants by finite differences in the DFT code, 15 runs (38 to 147 atoms): 55 to 1,732 s each on 16 vCPUs (AMD EPYC, Intel Xeon).", "r²SCAN+rVV10 force constants by finite differences in the DFT code (10 atoms): 193 s on 8 vCPUs (AMD EPYC)."]}